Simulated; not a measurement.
{"formula": "MnGaSe3", "space_group": "C2/m", "property": "magnetic ordering temperature, exchange couplings and magnons", "method": {"name": "r²SCAN linear response, with a classical Monte Carlo", "program": "The DFT code and UppASD 6.0.2"}, "notes": ["The spins are turned slightly, with all the electrons free to relax, and the energy is mapped on E = −Σ J e·e over pairs of unit vectors, so a positive J favours parallel spins.", "The magnons are from linear spin-wave theory without anisotropy.", "The Curie–Weiss temperature is much rougher than an ordering temperature, and can have the wrong sign where couplings compete.", "A coupling's neighbours are the number of such pairs that an atom of its first site has, on average.", "With the same couplings, quantum spins S would have mean-field and Curie–Weiss temperatures (S + 1)/S times as large as these classical ones.", "The remaining notes are on the crystal's structure and ground state.", "r²SCAN+rVV10 can choose the wrong magnetic order, or give one to a crystal that really has none."], "caution": "Some of these results are doubtful; see the notes after them.", "structure": {"cell": {"a": 13.051, "b": 3.671, "c": 10.048, "beta": 95.28}, "sites": [["Mn", "4i", 0.1491, 0, 0.4129], ["Ga", "4i", 0.4334, 0, 0.1969], ["Se", "4i", 0.1391, 0, 0.9196], ["Se", "4i", 0.3533, 0, 0.4199], ["Se", "4i", 0.382, 0, 0.7547]], "relaxed_in": "r²SCAN+rVV10", "starting_structure": "a calculated one from the Alexandria database"}, "values": {"neel_temperature_K": 70, "mean_field_temperature_K": 231, "curie_weiss_temperature_K": -248, "model_keeps_the_order": true, "magnon_bandwidth_meV": 31, "fastest_magnon_speed_km_per_s": 10, "slowest_magnon_speed_km_per_s": 2.9, "mean_spins_with_what_they_induce_μB": {"Mn": 3.91}, "chief_couplings": [{"pair": "Mn–Mn", "distance_Å": 3.54, "neighbours": 2, "spins": "opposed", "J_meV": -26.6}, {"pair": "Mn–Mn", "distance_Å": 3.67, "neighbours": 2, "spins": "parallel", "J_meV": 0.49}, {"pair": "Mn–Mn", "distance_Å": 4.41, "neighbours": 1, "spins": "opposed", "J_meV": -4.3}, {"pair": "Mn–Mn", "distance_Å": 5.74, "neighbours": 2, "spins": "opposed", "J_meV": -1.2}, {"pair": "Mn–Mn", "distance_Å": 6.78, "neighbours": 4, "spins": "parallel", "J_meV": -1.1}, {"pair": "Mn–Mn", "distance_Å": 10.05, "neighbours": 2, "spins": "opposed", "J_meV": -0.44}]}, "ground_state": {"method": "r²SCAN+rVV10", "program": "dft", "energy_above_hull_meV_per_atom": 90, "magnetic_order": "antiferromagnetic"}, "notes_on_the_results": {"notes": ["In this calculation it is an insulator, with a gap of 0.23 eV. That is judged on a k-mesh, between whose points so narrow a gap may close.", "All of one atom's couplings add up to: Mn +59.8 meV. In such a sum each counts as positive where it favours this order. The model fades them out between 7 and 14 Å, and each sum is of the faded ones, though the chief couplings are given whole. In the model, parallel spins lie 62 meV per spin above this order, with the structure held.", "In the model this order is stable against every small turn, so no spiral, canting or other order lies lower.", "In one direction its order has next to no stiffness, since its layers or chains are hardly coupled or since couplings cancel, and a lone layer or chain of such spins never quite orders. So the Monte Carlo's figure is only an estimate: the temperature at which the order spreads across the finite sample that was simulated, or across one of its layers. Whether and where the real crystal orders would depend on its anisotropy and on quantum fluctuations, which are left out.", "The response is on a k-mesh of 90 points, with a smearing of 0.05 eV.", "For Cr, Mn, Fe and Ni, r²SCAN's couplings are usually too strong (judging by Alaei et al., arXiv:2504.15764). Classical spins order too low, which partly hides that in the temperature.", "The remaining notes are on the crystal's structure and ground state.", "Another structure of this formula, one built by analogy with a form of GaCrSe₃, in space group Pnma, lies 56 meV per atom below the crystal.", "Calculated moments can open a gap as narrow as this crystal's in one that is really a metal, as r²SCAN's do in TaSe₂, though a real gap may also be wider."]}, "run_times": {"this_property": ["r²SCAN single point (20 atoms, 40 k-points, spin-polarised, light settings): 13 s on 16 vCPUs (Intel Xeon).", "r²SCAN single point with exchange couplings (20 atoms, 90 k-points, spin-polarised): 10 min on 16 vCPUs (Intel Xeon).", "UppASD, classical Heisenberg Monte Carlo temperature scan with the model's ground state and spin waves (4 spins and 198 couplings per cell, supercells of some thousands of spins): 2.4 min on 2 vCPUs (AMD EPYC).", "Together these used 2.8 vCPU-hours."]}}